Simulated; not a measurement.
{"formula": "FeIrPt2", "space_group": "Cmmm", "property": "orbital make-up of the electronic states", "method": {"name": "r²SCAN, with Löwdin's projections of the states", "program": "our DFT code", "known_error": "In our tests on 61 crystals, our DFT code and VASP agreed within 0.05 eV on a centre and 1 point on a share nine times in ten, but another choice of orbitals often changes a share by 10 to 60% of itself, and typically moves a centre by 0.1 eV, or by 0.3 for an early metal's d and 0.7 for a metal's p."}, "notes": ["Our DFT code projects the states on free atoms' orbitals, made orthogonal by Löwdin's method, and our own script averages over energy, so counts and shares are approximate.", "A shell's centre is the mean energy of the middle 80% of its filled states, over all its element's atoms, and its marks are the means around their 10% and 90% points. Its count includes its share of the bonds, so a formally empty shell has one too.", "Energies are from the Fermi level, and states are counted down to −12 eV. A shell may have gaps between its marks, so its centre is a mean and needn't be a level. Weight in a distant band can pull a mark far out, and the centre too.", "Densities of states are of both spins, and are converged to about 5%, except beside narrow peaks and in dips. Those at the Fermi level are averaged over about 0.1 eV, so beside a steep edge they take in its tail.", "The rest of the states lies in shells that aren't named, such as most elements' outer s, or in no orbital, as between the atoms. Most metals' empty p shells aren't projected on, so their neighbours' counts and shares take in part of that weight.", "These states are calculated without spin–orbit coupling, which would split Ir 5d and Pt 5d.", "The remaining notes are on the crystal's structure and ground state.", "r²SCAN puts the magnetic metals Cr, Fe and Co too low in energy beside many of their compounds, so one that has been made can seem unstable, most of all where that element is among its competing phases.", "r²SCAN can give a metal moments that are too large, or that the real one lacks, and can choose the wrong order."], "structure": {"cell": {"a": 5.424, "b": 7.797, "c": 2.725}, "sites": [["Fe", "2a", 0, 0, 0], ["Ir", "2b", 0.5, 0, 0], ["Pt", "4f", 0.25, 0.25, 0.5]], "relaxed_in": "r²SCAN", "starting_structure": "a calculated one from the Alexandria database"}, "values": {"filled_shells": {"Fe 3d": {"electrons_per_atom": 6.4, "centre_eV": -3.69, "lower_mark_eV": -5.9, "upper_mark_eV": -1.1}, "Ir 5d": {"electrons_per_atom": 8.0, "centre_eV": -3.39, "lower_mark_eV": -6.5, "upper_mark_eV": -0.7}, "Pt 5d": {"electrons_per_atom": 8.9, "centre_eV": -4.05, "lower_mark_eV": -6.6, "upper_mark_eV": -1.4}}, "states_at_the_fermi_level_per_eV_per_atom": 0.77, "mean_states_per_eV_per_atom_in_ranges_from_the_fermi_level": {"−1.5 to 0 eV": 0.87, "−0.3 to 0 eV": 0.74, "0 to 0.3 eV": 0.81, "0 to 1.5 eV": 0.94}, "shares_at_the_fermi_level_percent": {"Pt 5d": 33, "Ir 5d": 32, "Fe 3d": 25, "the rest": 9}, "states_at_the_fermi_level_per_eV_per_atom_of_its_element": {"Fe 3d": 0.77, "Ir 5d": 1.01, "Pt 5d": 0.52}}, "ground_state": {"method": "r²SCAN", "program": "our DFT code", "energy_above_hull_meV_per_atom": 70, "magnetic_order": "ferromagnetic"}, "notes_on_the_results": {"notes": ["Within 1.5 eV of the Fermi level the density of states, per eV and atom and averaged over about 0.1 eV, is highest (1.37) at the lower end of that range. Within 1.5 eV of the Fermi level it is lowest (0.64) at −0.60 eV."]}, "run_times": {"this_property": ["Our DFT code, r²SCAN single point with density of states (4 atoms, 832 k-points, 5,400-point k-mesh for the density of states, spin-polarised): 26 s on 16 vCPUs (AMD EPYC)."]}}